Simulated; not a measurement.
{"formula": "Al2CrO5", "space_group": "C2/c", "property": "orbital make-up of the electronic states", "method": {"name": "r²SCAN+U (U = 1 eV on Cr), with Löwdin's projections of the states", "program": "our DFT code", "known_error": "In our tests on eleven compounds of Cr to Ni, VASP's U, which acts on other orbitals than our DFT code's, gave the d states 1 to 9 points more of the valence edge, in one made the lowest empty state another band's, and moved the d states' centre up by up to 0.4 eV and the anion's p down by up to 0.6 in the five where those were compared, while another choice of orbitals often changes a share by 10 to 60% of itself."}, "notes": ["Our DFT code projects the states on free atoms' orbitals, made orthogonal by Löwdin's method, and our own script averages over energy, so counts and shares are approximate.", "A shell's centre is the mean energy of the middle 80% of its filled states, over all its element's atoms, and its marks are the means around their 10% and 90% points. Its count includes its share of the bonds, so a formally empty shell has one too.", "What a shell has below the lowest energy that is counted, as in the 2s bands of N, O and F, is left out, so its count can be short.", "Energies are from the valence-band top, and states are counted down to −12 eV. A shell may have gaps between its marks, so its centre is a mean and needn't be a level. Weight in a distant band can pull a mark far out, and the centre too.", "The U lowers the filled states of the shell that it acts on and raises the empty ones, so these figures depend on its size.", "The shares of the highest filled and the lowest empty state are means over any states that are degenerate with them. Those within 0.3 eV can differ, since a flatter band nearby can outweigh that state.", "The rest of the states lies in shells that aren't named, such as most elements' outer s, or in no orbital, as between the atoms. Most metals' empty p shells aren't projected on, so their neighbours' counts and shares take in part of that weight.", "The remaining notes are on the crystal's structure and ground state.", "r²SCAN+U can choose the wrong magnetic order, or give one to a crystal that really has none."], "caution": "The crystal's structure or ground state is in some doubt; see the notes after the results.", "structure": {"cell": {"a": 9.45, "b": 4.896, "c": 6.751, "beta": 111.66}, "sites": [["Al", "8f", 0.1286, 0.4882, 0.2156], ["Cr", "4a", 0, 0, 0], ["O", "4e", 0, 0.8012, 0.25], ["O", "8f", 0.0843, 0.3472, 0.4467], ["O", "8f", 0.1882, 0.1505, 0.1543]], "relaxed_in": "r²SCAN+U (U = 1 eV on Cr)", "starting_structure": "a calculated one from the Alexandria database"}, "values": {"filled_shells": {"Al 3p": {"electrons_per_atom": 0.6, "centre_eV": -4.49, "lower_mark_eV": -6.3, "upper_mark_eV": -2.0}, "Cr 3d": {"electrons_per_atom": 3.9, "centre_eV": -3.1, "lower_mark_eV": -6.1, "upper_mark_eV": -0.6}, "O 2p": {"electrons_per_atom": 5.1, "centre_eV": -3.29, "lower_mark_eV": -6.1, "upper_mark_eV": -1.1}}, "shares_within_0.3_eV_of_the_valence_band_top_percent": {"O 2p": 60, "Cr 3d": 36, "Al 3p": 1, "the rest": 3}, "shares_within_0.3_eV_of_the_conduction_band_bottom_percent": {"Cr 3d": 61, "O 2p": 35, "Al 3p": 2, "the rest": 3}, "shares_of_the_highest_filled_state_percent": {"O 2p": 61, "Cr 3d": 35, "Al 3p": 1, "the rest": 3}, "shares_of_the_lowest_empty_state_percent": {"Cr 3d": 64, "O 2p": 31, "Al 3p": 2, "the rest": 3}, "other_spins_edge_below_the_valence_band_top_eV": 0.65, "other_spins_edge_above_the_conduction_band_bottom_eV": 1.79, "top_and_bottom_have_opposite_spins": false}, "ground_state": {"method": "r²SCAN+U", "program": "our DFT code", "energy_above_hull_meV_per_atom": 50, "magnetic_order": "ferromagnetic", "kind_of_order_is_decided_in_this_method": false}, "notes_on_the_results": {"notes": ["The remaining notes are on the crystal's structure and ground state.", "The magnetic order is undecided, since the lowest states are too close to rank with confidence.", "The gap depends on the order: in r²SCAN+U and on the same k-points, another state, with opposed spins and no net moment, has a gap that is 0.25 eV wider.", "The electrons with a U may settle in several states, and this is the lowest that a search found in this cell.", "In our tests on oxides of tetravalent or pentavalent Cr, so narrow a gap in r²SCAN with a U was typically a quarter of HSE06's. So it may be several times too narrow, though the only one that we could set against measurement was too wide."]}, "run_times": {"this_property": ["Our DFT code, r²SCAN+U single point with density of states (16 atoms, 245 k-points, 1,521-point k-mesh for the density of states, spin-polarised): 39 s on 16 vCPUs (AMD EPYC)."]}}